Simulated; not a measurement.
{"formula": "LiScSeS", "space_group": "R3m", "property": "band gap", "method": {"name": "HSE06, without phonons or spin–orbit coupling, but for the values that name the coupling", "program": "dft", "known_error": "In our tests on 150 semiconductors to which it gave 1 to 4 eV, HSE06 missed the measured gap by 0.3 eV on average, and was up to about 1 eV too narrow in ionic ones."}, "notes": ["The change that spin–orbit coupling makes to the gap is from HSE06 made self-consistent with it.", "In our tests on 16 gaps under 4 eV, HSE06 with the coupling was 0.2 eV narrower than measured on average, and it can be 1 eV narrower in an ionic crystal.", "Coordinates of k are in the reciprocal axes of the conventional cell."], "values": {"band_gap_eV": 2.11, "gap_type": "indirect", "valence_top_at": "Γ", "conduction_bottom_at": "zone-boundary point k = (0, 0.5, 1)", "least_direct_gap_eV": 3.16, "least_direct_gap_at": "Γ", "band_gap_with_spin_orbit_eV": 1.99, "least_direct_gap_with_spin_orbit_eV": 3.04}, "structure": {"cell": {"a": 3.773, "c": 18.729}, "sites": [["Li", "3a", 0, 0, 0], ["Sc", "3a", 0, 0, 0.4923], ["Se", "3a", 0, 0, 0.2435], ["S", "3a", 0, 0, 0.7499]], "relaxed_in": "r²SCAN", "starting_structure": "a calculated one from the Open Quantum Materials Database"}, "ground_state": {"method": "r²SCAN", "program": "dft", "energy_above_hull_meV_per_atom": 7, "band_gap_eV": 1.55, "magnetic_order": "none"}, "run_times": {"this_property": ["HSE06 single point with band energies (4 atoms, 108 k-points, bands at 2 k-points): 11 s on 16 vCPUs (Intel Xeon).", "r²SCAN+SOC single point with band energies (4 atoms, 108 k-points, with a search for the band edges over many further k-points): 5 s on 4 vCPUs (AMD EPYC).", "HSE06+SOC single point (4 atoms, 108 k-points): 41 s on 16 vCPUs (Intel Xeon).", "Together these used 14 vCPU-minutes."]}}